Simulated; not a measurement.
{"subject": "A step of wet etching: the Si–O bond of Si(CH₃)₃–OSi(OH)₃, attacked in water by water, helped by H₂SO₄, with 3 further water molecules", "context": "The cluster is a free molecule that stands for one site of a silylated oxide or low-k film, with no lattice to hold it. The etchant is met in hot sulfuric acid. Clusters and etchants are crossed systematically, so this needn't be a workable etch, and one step's rate isn't a film's etch rate.", "cluster_smiles": "C[Si:1](C)(C)[O:2][Si](O)(O)O", "etchant_smiles": "[OH2:3].OS(O)(=O)=O", "numbered_atoms": "1 is the centre, 2 leaves it, and 3 or an atom like it attacks. Protons on N, O, S and halogens are free to move, so the names are of the starting forms.", "total_charge": 0, "method": {"search": "A learned potential (OrbMol-v2), with a correction for the solvent that we fitted to DFT, searched at random for the complexes, intermediates and saddles, with protons passing directly or by way of the other molecules. It kept only paths on which the named etchant breaks the named bond, though a water may bind the centre too, and which leave the cluster's other bonds whole. So an attack by another of the molecules, on another bond or on a capping group may be faster. Most of that search ran on a quicker network that we taught to copy the potential, which then refined the lowest. All structures are closed shells, so no path by way of radicals, or of the solid's own electrons and holes, was searched.", "structures_and_vibrations": "B3LYP-D4 in PySCF, in a C-PCM continuum of water with SMD's radii (but at least 2 Å for metals), then converged the lowest candidates, followed each saddle downhill to both its ends by relaxations in short steps, and gave the vibrations, by differences of its forces. Its basis is def2-SVP on H to F, and def2-TZVP on heavier atoms without the main groups' f functions, with diffuse functions on N, chalcogens and halogens. Every structure, vibration and energy here is from DFT or beyond. ", "energies": "Final energies are single points by PySCF, in the def2-TZVPD basis with density fitting, in SMD's continuum of water at 25 °C, with SMD18's radii for Br and I and at least 2 Å for each metal. Elements past Kr have def2's scalar-relativistic core potentials, and there is no other relativity, no spin–orbit coupling and no counterpoise correction. The second continuum is C-PCM, with 1.2 times the van der Waals radii (1.32 Å for H, and at least 2.4 Å for metals) and no surface tensions. The values in a vacuum are on the same structures. There most ions with two or more negative charges don't bind their last electrons, which only the basis holds in. CCSD(T) is a composite estimate of its basis limit in a vacuum, with ωB97M-V's solvation energy added: Hartree–Fock in quadruple zeta, MP2's correlation extrapolated from triple and quadruple zeta (both by PySCF), and Psi4's DLPNO-CCSD(T) less its local MP2 in triple zeta, with its normal cut-offs, but for a tight one on pairs and looser ones on triples. The bases are jun-cc-pV(n+d)Z for H, B to F and Al to Cl, cc-pwCVnZ for the d block, and aug-cc-pwCVnZ less its highest diffuse shell for the heavier p block, with core potentials from Cu on. The d block's outer cores and the heavier p block's d shells are correlated, and other cores are frozen. On 14 small reactions of ours, the local approximation was 0.014 eV (0.6% of their mean size) from canonical CCSD(T) on average, and at most 0.04 eV (3%), and bound every complex a little too weakly.", "charges_and_bond_orders": "Charges, Wiberg's bond orders (both in intrinsic atomic orbitals) and frontier levels are ωB97M-V's in SMD. Atoms are numbered by their lines in that point's own structure, and angles are in degrees.", "free_energies": "A free energy adds to each method's energy the zero-point and thermal terms of a rigid rotor and harmonic oscillator, with Grimme's free-rotor entropy for soft modes, at 1 mol/L. Each state is the lowest arrangement that was found for it, with no symmetry number or entropy of conformers, so values are for one bond. Changes of conformer and of hydrogen bonds, the moves of protons away from an intermediate's centre or within the reactants' and products' complexes, and a metal's uptake of water are all taken to be fast.", "barriers_and_rates": "The barrier is the largest rise in free energy along the path, from the separate reactants, their complex, or any intermediate that is reached before that rise's top. B3LYP-D4, with estimated thermal terms, judges which minima off the path are so reached. But where such a minimum seemed deep enough to raise the barrier, and its way in lay within about 30 kJ/mol of that top, ωB97M-V at 25 °C settles it for all methods. Every method's barrier is along the path that is lowest by ωB97M-V, which needn't be its own lowest. Rates are Eyring's, with no tunnelling or recrossing. The continuum is that of pure water at 25 °C at every temperature, which is a rough stand-in for a hot or concentrated bath, and its own entropy is counted in the energy. Bringing molecules together costs a gas's entropy here, so a barrier from the separate reactants probably grows too fast with temperature, by roughly 15 kJ/mol in 100 K, and these rates give no reliable activation energy."}, "known_errors": "These calculations missed their check against measurements, in every method. On 31 measured rates of molecules in water, ωB97M-V's barriers are 13 kJ/mol (17%) off on average, which is over a hundredfold in rate. It orders 49 of 53 clearly different pairs of molecules' rates rightly, but its differences are about as far off as the measured ones are large. Against 19 etch rates of Si, Ge and their compounds, each taken as one site's barrier, it's 27 kJ/mol (30%) off, and orders only 16 of 21 clear pairs rightly, so it doesn't predict selectivities. Its 22 activation energies are 30 kJ/mol (51%) too low on average. No molecule tested an oxidation, fluoride's attack on Si, or any bond of Si or Ge but Si–O, and nothing tested HfO₂, ZrO₂, a low-k film or any III–V compound but AlN. For Si–O bonds, ωB97M-V's barriers are 13 kJ/mol (19%) too high on average for four methylsiloxanes with H₃O⁺ and OH⁻, but 30 (30%) too low against six etch rates of silica. Water's own path also runs in such a bath, so a barrier above water's doesn't mean that this etchant slows the step. In our own tests, three new searches in place of the one, with an earlier and less thorough way of following them up, moved 102 barriers by 4 kJ/mol (6%) on average, 13 of them by over 10, and by at most 26. Converging and vibrating the structures again in a triple-zeta basis on every atom moved 21 smaller cases' barriers by 1.2 kJ/mol (1.4%) on average, and by at most 4. The forces leave out the grid's response. Adding it, on a finer grid, moved 34 structures' free energies by 0.3 kJ/mol on average (0.4% of a typical barrier), and by at most 3.", "separate_reactants": {"about": "The zero of every level is the cluster alone at 1 mol/L, and the etchant together with its waters at 1 mol/L, each in the continuum. That leaves out the coming together of HSO₄⁻ and H₃O⁺ from a dilute bath, whose free energy is +13 kJ/mol by ωB97M-V at 1 mol/L, from three waters round each.", "cluster": {"centre": "Si2", "centre's_charge": 1.6, "centre's_neighbours": [{"atoms": "Si2–O5", "group": "O(Si), which leaves", "length_ang": 1.676, "bond_order": 0.69, "charge": -1.01, "hydrogen_bonds_accepted": 0}, {"atoms": "Si2–C1", "group": "CH₃", "length_ang": 1.861, "bond_order": 0.84, "charge": -0.91, "angle_from_the_leaving_atom": 106}, {"atoms": "Si2–C3", "group": "CH₃", "length_ang": 1.864, "bond_order": 0.83, "charge": -0.92, "angle_from_the_leaving_atom": 108}, {"atoms": "Si2–C4", "group": "CH₃", "length_ang": 1.864, "bond_order": 0.83, "charge": -0.92, "angle_from_the_leaving_atom": 108}], "highest_filled_eV": -10.325, "lowest_empty_eV": 0.655, "imaginary_modes_counted_as_real_per_cm": ["32i"]}, "etchant_with_its_waters": {"molecules": "HSO₄⁻ + H₃O⁺ + 3 H₂O", "highest_filled_eV": -10.392}}, "mechanism": "direct: no adduct of the new group was found to lie on the path", "lowest_path_found": [{"point": "the reactants' complex", "molecules": "Si₂C₃H₁₂O₄ + HSO₄⁻ + H₃O⁺ + 3 H₂O", "free_energy_at_25_C_kJ_per_mol": {"ωB97M-V": 14.8, "PBE0-D3(BJ)": 9.0, "r²SCAN-D4": 8.8, "LC-ωPBE-D3(BJ)": 13.2, "ωB97M-V in C-PCM": 8.5}, "energy_without_thermal_terms_by_ωB97M-V_kJ_per_mol": -52.8, "centre": "Si2", "centre's_charge": 1.58, "centre's_neighbours": [{"atoms": "Si2–O5", "group": "O(Si), which leaves", "length_ang": 1.707, "bond_order": 0.65, "charge": -0.99, "hydrogen_bonds_accepted": 1}, {"atoms": "Si2–C1", "group": "CH₃", "length_ang": 1.858, "bond_order": 0.85, "charge": -0.9, "angle_from_the_leaving_atom": 106}, {"atoms": "Si2–C3", "group": "CH₃", "length_ang": 1.861, "bond_order": 0.84, "charge": -0.91, "angle_from_the_leaving_atom": 108}, {"atoms": "Si2–C4", "group": "CH₃", "length_ang": 1.859, "bond_order": 0.84, "charge": -0.91, "angle_from_the_leaving_atom": 107}]}, {"point": "saddle 1", "what": "Between the two ends of its descents, Si2–O18 forms, Si2–O5 breaks and H34 moves from O11 to O5.", "unstable_mode_per_cm": "91i", "that_mode_mostly_changes": ["Si2–O18"], "free_energy_at_25_C_kJ_per_mol": {"ωB97M-V": 82.8, "PBE0-D3(BJ)": 90.6, "r²SCAN-D4": 90.2, "LC-ωPBE-D3(BJ)": 88.2, "ωB97M-V in C-PCM": 78.1}, "energy_without_thermal_terms_by_ωB97M-V_kJ_per_mol": 21.3, "centre": "Si2", "centre's_charge": 1.52, "centre's_neighbours": [{"atoms": "Si2–O5", "group": "OH(Si), which leaves", "length_ang": 1.892, "bond_order": 0.43, "charge": -0.84, "hydrogen_bonds_accepted": 0}, {"atoms": "Si2–C1", "group": "CH₃", "length_ang": 1.861, "bond_order": 0.88, "charge": -0.89, "angle_from_the_leaving_atom": 95}, {"atoms": "Si2–C3", "group": "CH₃", "length_ang": 1.864, "bond_order": 0.88, "charge": -0.88, "angle_from_the_leaving_atom": 97}, {"atoms": "Si2–C4", "group": "CH₃", "length_ang": 1.865, "bond_order": 0.87, "charge": -0.88, "angle_from_the_leaving_atom": 95}, {"atoms": "Si2–O18", "group": "OH₂", "length_ang": 2.397, "bond_order": 0.18, "charge": -0.75, "hydrogen_bonds_accepted": 0, "angle_from_the_leaving_atom": 176}], "other_changing_bonds": [{"atoms": "O5–H34", "length_ang": 1.033, "bond_order": 0.62}, {"atoms": "O11–H34", "length_ang": 1.495, "bond_order": 0.19}], "other_imaginary_modes_counted_as_real_per_cm": ["33i"]}, {"point": "the products' complex", "molecules": "SiC₃H₁₀O + SiH₄O₄ + HSO₄⁻ + H₃O⁺ + 2 H₂O", "free_energy_at_25_C_kJ_per_mol": {"ωB97M-V": 34.9, "PBE0-D3(BJ)": 27.1, "r²SCAN-D4": 25.8, "LC-ωPBE-D3(BJ)": 35.3, "ωB97M-V in C-PCM": 33.4}, "energy_without_thermal_terms_by_ωB97M-V_kJ_per_mol": -36.5, "centre": "Si2", "centre's_charge": 1.59, "centre's_neighbours": [{"atoms": "Si2–O5", "group": "OH(Si), which leaves", "length_ang": 4.378, "bond_order": 0, "charge": -0.93, "hydrogen_bonds_accepted": 0}, {"atoms": "Si2–C1", "group": "CH₃", "length_ang": 1.863, "bond_order": 0.84, "charge": -0.91}, {"atoms": "Si2–C3", "group": "CH₃", "length_ang": 1.861, "bond_order": 0.84, "charge": -0.91}, {"atoms": "Si2–C4", "group": "CH₃", "length_ang": 1.858, "bond_order": 0.85, "charge": -0.91}, {"atoms": "Si2–O17", "group": "OH", "length_ang": 1.703, "bond_order": 0.67, "charge": -0.83, "hydrogen_bonds_accepted": 2}]}], "barrier": {"at_25_C_kJ_per_mol": {"ωB97M-V": 82.8, "PBE0-D3(BJ)": 90.6, "r²SCAN-D4": 90.2, "LC-ωPBE-D3(BJ)": 88.2, "ωB97M-V in C-PCM": 78.1}, "range_over_the_methods_kJ_per_mol": 12.5, "that_range_as_percent_of_ωB97M-V's_barrier": 15, "by_ωB97M-V_it_runs": "from the separate reactants to saddle 1", "its_parts_by_ωB97M-V_kJ_per_mol": {"energy_in_a_vacuum": -32.5, "the_continuum": 53.8, "zero_point_energy": 7.2, "thermal_enthalpy": 1.6, "minus_T_times_entropy": 52.7}, "the_same_rise_by_the_structures'_B3LYP-D4_kJ_per_mol": 84.6}, "rates": [{"celsius": 25, "barrier_by_ωB97M-V_kJ_per_mol": 82.8, "log10_of_the_rate_per_second_with_1_mol_per_L_of_etchant_with_its_parts_together": {"ωB97M-V": -1.7, "PBE0-D3(BJ)": -3.1, "r²SCAN-D4": -3.0, "LC-ωPBE-D3(BJ)": -2.7, "ωB97M-V in C-PCM": -0.9}}, {"celsius": 80, "barrier_by_ωB97M-V_kJ_per_mol": 93.2, "log10_of_the_rate_per_second_with_1_mol_per_L_of_etchant_with_its_parts_together": {"ωB97M-V": -0.9, "PBE0-D3(BJ)": -2.1, "r²SCAN-D4": -2.0, "LC-ωPBE-D3(BJ)": -1.7, "ωB97M-V in C-PCM": -0.2}}, {"celsius": 160, "barrier_by_ωB97M-V_kJ_per_mol": 108.2, "log10_of_the_rate_per_second_with_1_mol_per_L_of_etchant_with_its_parts_together": {"ωB97M-V": -0.1, "PBE0-D3(BJ)": -1.0, "r²SCAN-D4": -1.0, "LC-ωPBE-D3(BJ)": -0.7, "ωB97M-V in C-PCM": 0.5}}], "net_reaction": {"about": "That bond's reaction with the neutral reagent, between separate molecules in the continuum with no explicit water, each at 1 mol/L but for water, which is pure. Against eight measured equilibria, ωB97M-V's net reactions are 28 kJ/mol (109%) too favourable for the four in which HF replaces a borate's OH, and 6 (47%) off on average for the rest.", "smiles": "C[Si](C)(C)O[Si](O)(O)O + O >> C[Si](C)(C)O + O[Si](O)(O)O", "free_energy_at_25_C_kJ_per_mol": {"ωB97M-V": 5.7, "PBE0-D3(BJ)": 6.3, "r²SCAN-D4": 4.5, "LC-ωPBE-D3(BJ)": 8.5, "CCSD(T)": 6.8, "ωB97M-V in C-PCM": 5.8}, "energy_without_thermal_terms_by_ωB97M-V_kJ_per_mol": 23.9}, "other_saddles_or_held_points": {"about": "These are the structures' own B3LYP-D4 energies, with no thermal terms, above the reactants' complex. None is on the paths above.", "list": [{"between": ["the reactants' complex", "an adduct"], "is_a_saddle": true, "energy_kJ_per_mol": 93.0, "changing_bonds_ang": ["Si–O 2.41", "O–H 1.04", "O–H 1.49"]}]}, "starts_in_the_search": 11048, "series": ["Si–OSi(OH)₃, with OH or CH₃ on the centre, in which what changes is the number of CH₃ groups on the centre", "Si(CH₃)₃–OSi(OH)₃ with each etchant"], "structures_ang": {"the separate cluster": ["C 0.528 1.488 2.069", "Si 0.647 0.422 0.548", "C 1.447 1.340 -0.864", "C 1.530 -1.180 0.903", "O -0.928 0.057 0.106", "Si -1.859 -0.747 -0.932", "O -2.754 -1.910 -0.203", "O -0.844 -1.360 -2.069", "O -3.027 0.198 -1.583", "H 0.018 0.955 2.888", "H -0.031 2.415 1.860", "H 1.535 1.771 2.421", "H 0.890 2.262 -1.099", "H 1.481 0.718 -1.773", "H 2.481 1.623 -0.605", "H 1.024 -1.739 1.708", "H 1.561 -1.822 0.007", "H 2.569 -0.990 1.221", "H -2.290 -2.606 0.285", "H -1.220 -1.874 -2.798", "H -2.757 0.979 -2.088"], "the reactants' complex": ["C 0.044 -1.068 -3.217", "Si -0.417 0.623 -2.600", "C -2.231 0.743 -2.203", "C 0.130 1.968 -3.762", "O 0.448 0.847 -1.145", "Si 0.234 1.761 0.199", "O 1.628 1.835 1.037", "O -0.257 3.274 -0.159", "O -0.965 1.042 1.050", "O -0.925 1.145 3.656", "O 2.578 -0.780 -0.918", "S 2.315 -1.722 0.337", "O 1.051 -2.424 0.078", "O 2.202 -0.820 1.495", "O 3.468 -2.589 0.373", "O -1.317 -1.517 0.726", "O 0.702 -1.056 3.802", "O -1.565 -2.345 3.093", "H -0.222 -1.844 -2.482", "H -0.498 -1.281 -4.153", "H 1.124 -1.143 -3.424", "H -2.533 -0.037 -1.486", "H -2.488 1.725 -1.776", "H -2.824 0.609 -3.123", "H -0.105 2.963 -3.350", "H 1.217 1.915 -3.939", "H -0.381 1.870 -4.734", "H 1.996 0.966 1.313", "H 0.330 3.864 -0.657", "H -0.979 1.155 2.055", "H -0.413 -1.858 0.434", "H -0.509 1.945 4.013", "H 1.808 -0.156 -1.058", "H 1.284 -1.036 3.008", "H -1.227 -0.510 0.816", "H -0.720 -1.987 3.472", "H 1.272 -1.285 4.551", "H -1.468 -1.894 1.690", "H -0.285 0.413 3.831", "H -1.500 -3.310 3.159"], "saddle 1": ["C 0.162 -0.851 -2.083", "Si -1.290 -0.701 -0.927", "C -1.547 -2.070 0.312", "C -2.670 0.463 -1.396", "O -0.447 0.518 0.249", "Si -0.797 0.943 1.851", "O -2.372 0.656 2.106", "O -0.003 -0.032 2.865", "O -0.432 2.514 1.991", "O 2.645 0.373 2.711", "O 1.213 2.088 -0.830", "S 2.672 1.852 -0.761", "O 2.975 0.630 -0.018", "O 3.322 1.949 -2.049", "O 3.265 3.069 0.065", "O -0.963 -4.489 -2.657", "O 2.186 3.034 2.462", "O -2.491 -2.238 -2.319", "H 1.065 -1.120 -1.514", "H 0.354 0.109 -2.585", "H -0.004 -1.616 -2.853", "H -1.313 -3.041 -0.148", "H -0.898 -1.951 1.191", "H -2.593 -2.101 0.653", "H -3.472 0.428 -0.640", "H -2.284 1.493 -1.429", "H -3.113 0.228 -2.373", "H -3.046 1.132 1.597", "H 0.990 0.021 2.876", "H 2.868 3.111 0.995", "H 2.863 0.348 1.750", "H 0.502 2.789 2.182", "H 3.315 -0.162 3.163", "H 0.233 1.145 -0.211", "H -0.043 -4.252 -2.460", "H -1.176 -5.187 -2.018", "H 2.460 3.713 3.099", "H 2.482 2.163 2.821", "H -1.968 -3.067 -2.457", "H -2.648 -1.888 -3.210"], "the products' complex": ["C 0.097 -3.233 -0.072", "Si 0.684 -2.109 -1.437", "C 2.490 -2.360 -1.809", "C -0.391 -2.217 -2.949", "O -0.219 -0.501 2.533", "Si -1.736 -0.175 2.046", "O -2.704 -1.388 2.555", "O -2.364 1.204 2.686", "O -1.801 0.094 0.434", "O 0.351 1.872 -1.875", "O 1.538 2.858 2.217", "S 2.346 2.051 1.143", "O 2.111 2.706 -0.156", "O 3.723 2.118 1.581", "O 1.805 0.676 1.142", "O -0.893 3.380 1.727", "O 0.476 -0.509 -0.895", "O -1.848 2.538 -0.775", "H 0.678 -3.067 0.850", "H -0.966 -3.054 0.156", "H 0.210 -4.290 -0.361", "H 2.835 -1.662 -2.589", "H 3.103 -2.200 -0.907", "H 2.672 -3.389 -2.164", "H -0.358 -3.232 -3.377", "H -0.056 -1.508 -3.724", "H -1.440 -1.986 -2.700", "H -2.422 -2.304 2.408", "H -2.598 1.222 3.627", "H -1.016 -0.182 -0.108", "H -0.561 2.201 -1.527", "H 1.045 2.250 -1.237", "H 0.545 3.038 1.959", "H 0.536 -0.025 2.114", "H -1.444 2.706 2.184", "H -1.168 3.300 0.788", "H 0.363 0.875 -1.675", "H 1.068 -0.182 -0.173", "H -2.624 2.814 -1.287", "H -2.069 1.673 -0.351"]}, "run_times": ["search by a learned potential (OrbMol-v2) plus a model of solvation (40 atoms): 997 s on 32 vCPUs (AMD EPYC).", "convergence of saddles, with the descents to their ends, by B3LYP-D4 in C-PCM water, in PySCF, 3 runs (40 atoms): 1,845 to 6,492 s each on 16 vCPUs (AMD EPYC, Intel Xeon).", "relaxation of the lowest candidates by B3LYP-D4 in C-PCM water, in PySCF, 2 runs (40 atoms): 1,088 to 1,256 s each on 16 vCPUs (AMD EPYC, Intel Xeon).", "vibrations by B3LYP-D4 in C-PCM water, in PySCF, 6 runs (40 atoms): 978 to 1,743 s each on 32 vCPUs (AMD EPYC, Intel Xeon).", "def2-TZVPD single points in PySCF, in four functionals in SMD water, and in ωB97M-V also in C-PCM and a vacuum, 4 runs (40 atoms): 890 to 1,160 s each on 16 vCPUs (AMD EPYC, Intel Xeon).", "search by a learned potential (OrbMol-v2) plus a model of solvation, 3 runs (15 to 21 atoms): 20 to 861 s each on 16 vCPUs (AMD EPYC, Intel Xeon).", "relaxation of the lowest candidates by B3LYP-D4 in C-PCM water, in PySCF, 2 runs (19 to 21 atoms): 231 to 327 s each on 8 vCPUs (AMD EPYC).", "vibrations by B3LYP-D4 in C-PCM water, in PySCF, 2 runs (19 to 21 atoms): 285 to 338 s each on 16 vCPUs (AMD EPYC).", "search by a learned potential (OrbMol-v2) plus a model of solvation, 2 runs (3 to 9 atoms): 10 to 208 s each on 4 vCPUs (AMD EPYC).", "relaxation of the lowest candidates by B3LYP-D4 in C-PCM water, in PySCF, 3 runs (3 to 15 atoms): 17 to 57 s each on 4 vCPUs (AMD EPYC).", "vibrations by B3LYP-D4 in C-PCM water, in PySCF, 3 runs (3 to 15 atoms): 7 to 264 s each on 4 vCPUs (AMD EPYC).", "def2-TZVPD single points in PySCF, in four functionals in SMD water, and in ωB97M-V also in C-PCM and a vacuum, 5 runs (3 to 21 atoms): 18 to 441 s each on 4 vCPUs (AMD EPYC, Intel Xeon)."]}